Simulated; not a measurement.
{"formula": "InN", "space_group": "P6_3mc", "property": "a dopant's or impurity's charge states, levels and formation energy", "of": {"defect": "Ca on In's site"}, "series": ["Guests on In's site in InN (P6_3mc)", "Ca on In's site in different crystals"], "results": {"r²SCAN": {"method": {"name": "r²SCAN supercell at one k-point, searched from several starting structures in PBEsol, corrected for its size, and set against HSE06's band edges, with the energies of the states that are stable or nearly so from a larger supercell of 140 atoms at four k-points", "program": "VASP 6.6.1 for the supercells and the alignment of the band edges, and our DFT code for the host's permittivities, gap in HSE06 and competing phases, with our own scripts for the search, the relaxations and the size correction", "known_error": "As it's run here, 23 levels of single acceptors were 0.20 eV from measured ones on average, or 48% of their mean depth, and mostly too deep. It gave no value for 1 more, which may be the harder ones. For impurities of all sorts it missed our pass mark in Ge, since it lacked over a fifth of the levels and it often mistook the change from one guest to another: 29 levels were 24% of the gap off on average, and mostly too high. The tests of the method as it's run here weren't blind: the calculation, and our rules for which values count, were refined after results on those cases had been seen, though nothing was fitted to them. With earlier builds and no larger supercell, a blind test missed our pass mark on 15 acceptors, whose depths were 0.20 eV from measured ones on average (75% of the mean depth), and mostly too large. Localised holes have come out as much as 0.8 eV too deep, which for Zn in Ga₂O₃ was 108% of the measured depth. Formation energies were checked only for 8 interstitial 3d metals in Si, and were 0.43 eV (16%) from measured ones on average, and mostly too low.", "formation_energies": "They are VASP's, all lowered by 0.03 eV, which is our DFT code's difference from it on single points at a charge of −1, each with its own elements. That is because VASP's PAW files here are lighter."}, "values": {"host_band_gap_in_HSE06_eV": 0.68, "stable_charges": [0, -1], "further_charges_may_be_stable": true, "transition_levels": [{"charges": "0/-1", "rests_on": "the carrier's orbital in the distorted cell without it, which avoids self-interaction", "below_conduction_band_eV": 0.46}], "formation_energy_with_fermi_level_at_valence_band_top_eV": {"0": 2.71, "-1": 2.92}, "formation_energy_with_fermi_level_in_mid_gap_eV": 2.58, "growth_for_these_energies": {"chemical_potentials_from_elements_at_0_K_eV": {"Ca": -2.43, "In": 0.0}, "in_equilibrium_with": ["elemental In", "solid CaIn₂N₂ from our own calculations"]}, "unpaired_electrons": {"0": 1, "-1": 0}}, "bader_charges": {"method": "Bader's partition of r²SCAN's density in our DFT code, on VASP's structures and spins, in units of e. They are usually much smaller than formal charges.", "by_the_cell's_charge": {"−1": {"guest": 1.47, "atom_that_it_replaces": 1.55, "nearest_neighbours": [{"element": "N", "count": 4, "mean_charge": -1.63, "in_the_perfect_crystal": -1.55}]}}}, "second_code": {"method": "Our DFT code repeated the stable states in r²SCAN as single points on VASP's structures and spins, with its own PAW files and its own energies of the elements. It then searched each for a lower electronic state, with the spin free and the atoms held. The structures, the band edges, any change in a larger supercell and any hydrogen-like estimate are taken from the first calculation, so those aren't checked. For a localised carrier only the closed shell at its structure was repeated, since its energy is taken from that.", "levels_above_valence_band": {"(0/−1)": {"difference_as_percent_of_the_gap": -1.3}}, "formation_energy_from_the_elements_in_mid_gap": {"VASP_eV": 0.18, "dft_eV": 0.15, "difference_as_percent": -16.4}, "search_by_charge": {"−1": "It found no state more than 0.05 eV lower."}}}, "HSE06": {"method": {"name": "HSE06 supercell at one k-point, with the atoms relaxed from where r²SCAN left them after a search in PBEsol, and corrected for its size, with r²SCAN's changes of energy in a larger supercell of 140 atoms at four k-points", "program": "Our DFT code, after the semilocal runs in VASP 6.6.1, with our own scripts for the search, the relaxations and the size correction", "known_error": "As it's run here, 22 levels of single acceptors were 0.12 eV from measured ones on average, or 29% of their mean depth. It gave no value for 2 more, which may be the harder ones. For impurities of all sorts it missed our pass mark in Ge, since it lacked over a fifth of the levels and it often mistook the change from one guest to another: 30 levels were 24% of the gap off on average, and mostly too high. The tests of the method as it's run here weren't blind: the calculation, and our rules for which values count, were refined after results on those cases had been seen, though nothing was fitted to them. It usually binds a localised hole less deeply than the study in r²SCAN does."}, "values": {"host_band_gap_eV": 0.68, "stable_charges": [0, -1], "further_charges_may_be_stable": true, "transition_levels": [{"charges": "0/-1", "above_valence_band_eV": 0.09, "below_conduction_band_eV": 0.59}]}}, "DD-RSH-CAM": {"method": {"name": "DD-RSH-CAM supercell at one k-point, with the atoms relaxed from where r²SCAN left them after a search in PBEsol, and corrected for its size, with r²SCAN's changes of energy in a larger supercell of 140 atoms at four k-points", "program": "Our DFT code, after the semilocal runs in VASP 6.6.1, with our own scripts for the search, the relaxations and the size correction", "known_error": "As it's run here, 20 levels of single acceptors were 0.53 eV from measured ones on average, or 122% of their mean depth, and mostly too deep. We count that as a miss. It gave no value for 4 more, which may be the harder ones. For impurities of all sorts it missed our pass mark in Ge, since it lacked over a fifth of the levels and it often mistook the change from one guest to another: 30 levels were 23% of the gap off on average, and mostly too high. The tests of the method as it's run here weren't blind: the calculation, and our rules for which values count, were refined after results on those cases had been seen, though nothing was fitted to them. Localised holes have come out over 1 eV too deep, which for Li in MgO is over 150% of the measured depth."}, "values": {"host_band_gap_eV": 0.68, "stable_charges": [0, -1], "further_charges_may_be_stable": true, "transition_levels": [{"charges": "0/-1", "above_valence_band_eV": 0.36, "below_conduction_band_eV": 0.32}], "capture_of_a_carrier": {"charge_before": 0, "captures": "electron", "zero_phonon_line_eV": 0.32, "relaxation_energy_eV": 0.48, "mean_phonon_energy_meV": 42, "huang_rhys_factor": 11.6, "classical_barrier_to_nonradiative_capture_eV": 0.01, "emission_peak_if_radiative_eV": null, "emission_width_at_300_K_eV": null}}}}, "formation_energy_from_the_elements_in_mid_gap": {"about": "The guest comes from its element at 0 K, and any atom that it replaces returns to its own, so no compound limits their chemical potentials. The Fermi level is in the middle of HSE06's gap, and each method has its own lowest charge there. The elements have r²SCAN's structures and magnetic orders in each method, but for weak moments and moves worth under 0.05 eV, and any change that r²SCAN found in a larger supercell is added in each. Unless it's noted otherwise, the r²SCAN and rev-vdW-DF2 values are VASP's, shifted by our DFT code's difference from it on single points in r²SCAN. The HSE06 value comes from the same code and supercells as its levels, with no dispersion forces. The rev-vdW-DF2 value comes from single points in VASP on r²SCAN's structures and spins, at each charge within 0.5 eV of the lowest in r²SCAN. HSE06's and rev-vdW-DF2's formation energies haven't been checked against measurements.", "r²SCAN": {"program": "VASP, shifted towards our DFT code", "charge": -1, "energy_eV": 0.15}, "HSE06": {"program": "our DFT code", "charge": -1, "energy_eV": 0.14, "by_charge_with_fermi_level_at_valence_band_top_eV": {"0": 0.39, "−1": 0.48}}, "rev-vdW-DF2": {"program": "VASP, shifted towards our DFT code", "charge": -1, "energy_eV": -0.13}, "agreement": {"on_the_sign": "they disagree", "spread_eV": 0.28, "spread_as_percent_of_the_mean_size": 200}}, "explaining_quantities": {"about": "These are for the first supercell, and the charges that came out stable, except those whose energy is only an estimate. Each functional relaxes from the last one's structure, and stops once it's predicted to gain under 8 meV more (16 in r²SCAN, after its first step), so distances may be a few hundredths of an Å off its own minimum, or still the last one's. One k-point can split bonds that should be equal, by as much as 6% for a soft centre in a narrow gap, and so a splitting of that size doesn't show a real distortion. A guest's move off its site may be false too. Orbitals are Kohn–Sham ones at the supercell's one k-point, which misses the band edges, and count from that functional's own valence-band top with no correction for the cell's charge, so they aren't transition levels. The nearest atoms needn't all be bonded.", "host_band_edges_on_r²SCAN's_structure_with_the_mean_potentials_aligned": {"r²SCAN": {"valence_band_top_eV": 0.0, "conduction_band_bottom_eV": 0.08}, "HSE06": {"valence_band_top_eV": -0.49, "conduction_band_bottom_eV": 0.19}}, "host_static_permittivity_in_HSE06_principal_values": [12.0, 12.0, 13.5], "r²SCAN": {"moments_and_shares": "within VASP's atomic spheres", "nearest_atoms_of_the_replaced_atom_Å": {"N": [2.16, 2.16, 2.16, 2.17]}, "by_charge": {"0": {"nearest_atoms_Å": {"N": [2.29, 2.29, 2.31, 2.34]}, "guest_off_its_site_Å": 0.1, "largest_move_of_a_host_atom_Å": 0.26, "percent_of_the_trapped_carrier_on_the_guest": 6}, "-1": {"nearest_atoms_Å": {"N": [2.29, 2.3, 2.3, 2.32]}, "guest_off_its_site_Å": 0.01, "largest_move_of_a_host_atom_Å": 0.14, "the_cell's_moment_μB": 0, "highest_filled_orbital": {"eV": -0.01, "percent_on_the_guest": 3}, "lowest_empty_orbital": {"eV": 1.45, "percent_on_the_guest": 0}}}}, "HSE06": {"moments_and_shares": "Hirshfeld's and Voronoi's, in our DFT code", "nearest_atoms_of_the_replaced_atom_Å": {"N": [2.16, 2.16, 2.16, 2.17]}, "by_charge": {"0": {"nearest_atoms_Å": {"N": [2.29, 2.29, 2.31, 2.37]}, "guest_off_its_site_Å": 0.08, "largest_move_of_a_host_atom_Å": 0.28, "the_cell's_moment_μB": 1, "moment_on_the_guest_μB": 0.05, "highest_filled_orbital": {"eV": -0.17, "percent_on_the_guest": 1}, "lowest_empty_orbital": {"eV": 0.68, "percent_on_the_guest": 6}}, "-1": {"no_atom_moved_in_this_functional": true, "nearest_atoms_Å": {"N": [2.29, 2.3, 2.3, 2.32]}, "guest_off_its_site_Å": 0.01, "largest_move_of_a_host_atom_Å": 0.14, "the_cell's_moment_μB": 0, "highest_filled_orbital": {"eV": -0.09, "percent_on_the_guest": 2}, "lowest_empty_orbital": {"eV": 2.06, "percent_on_the_guest": 1}}}}, "DD-RSH-CAM": {"moments_and_shares": "Hirshfeld's and Voronoi's, in our DFT code", "nearest_atoms_of_the_replaced_atom_Å": {"N": [2.16, 2.16, 2.16, 2.17]}, "by_charge": {"0": {"nearest_atoms_Å": {"N": [2.28, 2.28, 2.31, 2.38]}, "guest_off_its_site_Å": 0.09, "largest_move_of_a_host_atom_Å": 0.29, "the_cell's_moment_μB": 1, "moment_on_the_guest_μB": 0.06, "highest_filled_orbital": {"eV": -0.18, "percent_on_the_guest": 1}, "lowest_empty_orbital": {"eV": 1.33, "percent_on_the_guest": 7}}, "-1": {"nearest_atoms_Å": {"N": [2.28, 2.29, 2.29, 2.32]}, "guest_off_its_site_Å": 0.01, "largest_move_of_a_host_atom_Å": 0.13, "the_cell's_moment_μB": 0, "highest_filled_orbital": {"eV": -0.12, "percent_on_the_guest": 2}, "lowest_empty_orbital": {"eV": 2.23, "percent_on_the_guest": 1}}}}}, "structure": {"host": {"relaxed_in": "r²SCAN", "relaxed_by": "our DFT code", "cell": {"a": 3.547, "c": 5.722}, "sites": [["In", "2b", "1/3", "2/3", 0], ["N", "2b", "1/3", "2/3", 0.3794]], "starting_structure": "a measured one from the Crystallography Open Database"}, "defect_in_r²SCAN": {"supercell_vectors_Å": [[10.642, 0.0, 0.0], [5.321, 9.217, 0.0], [0.0, 0.0, 11.444]], "the_16_nearest_atoms_from_the_guest_by_charge_Å": {"0": [["N", 0.05, 2.19, -0.66], ["N", 1.93, -1.05, -0.65], ["N", 0.03, 0.01, 2.31], ["N", -1.94, -1.12, -0.69], ["N", 0.03, 0.01, -3.43], ["In", 0.04, 2.1, -2.79], ["In", 1.84, -1.02, -2.79], ["In", -1.77, -1.03, -2.85], ["In", -3.55, 0.05, 0.11], ["In", -1.73, -3.1, 0.1], ["In", -1.71, 3.12, 0.09], ["In", 1.84, -3.04, 0.09], ["In", -1.72, -1.0, 2.97], ["In", 1.82, 3.08, 0.09], ["In", 1.79, -0.99, 2.95], ["In", 0.04, 2.05, 2.95]], "-1": [["N", -1.88, -1.08, -0.73], ["N", 1.89, -1.08, -0.73], ["N", 0.01, 2.18, -0.73], ["N", 0.0, 0.0, 2.32], ["In", 0.0, 2.06, -2.85], ["In", 1.79, -1.03, -2.85], ["In", -1.79, -1.03, -2.85], ["N", 0.0, 0.0, -3.53], ["In", 1.77, -1.02, 2.89], ["In", 0.0, 2.04, 2.89], ["In", -1.77, -1.02, 2.89], ["In", -3.54, -0.01, 0.01], ["In", -1.78, -3.06, 0.01], ["In", 1.79, -3.06, 0.01], ["In", -1.76, 3.09, 0.01], ["In", 3.56, -0.01, 0.01]]}}}, "notes": {"on all the methods": ["Charges from +1 to −1 were calculated, in a supercell of 72 atoms whose images lie 10.6 Å apart. There, at one mean-value k-point, away from Γ, VASP relaxed 30 defect structures with PBEsol, and then, with r²SCAN, the best at each charge that the defect held. A relaxation stops, often at its first step in the second functional, once it is predicted to gain under 4 meV more in the first or 8 meV in the second (16 after its first step), and that gain is counted. One that runs out of steps may have up to 50 meV left. The size correction (after Kumagai and Oba) uses a static permittivity of 12.0 to 13.5 by axis, from our DFT code's perturbation theory with HSE06. That permittivity may not be converged. Of the structures in PBEsol, 16 began from random distortions, at charges of 0 and −1, and six of these came to no usable end. Where PBEsol left other forms near the best there, the lowest few were relaxed in r²SCAN too. That stage found no clearly lower state that is counted.", "Only the nearest neighbours are listed, so longer bonds may be left out.", "Every value leaves out spin–orbit coupling.", "The host was relaxed with its symmetry kept. On a coarser k-mesh that both codes took, VASP's gap with the supercell's PAW files differs from our DFT code's in HSE06 by −0.010 eV (−1.4%), and in DD-RSH-CAM by +0.002 eV (+0.3%).", "DD-RSH-CAM's share of exact exchange comes from the electronic permittivity in HSE06, since r²SCAN nearly closes the gap, and wasn't made self-consistent. Fitted to the screening in the random-phase approximation on r²SCAN's bands, its inverse range is 1.35 Å⁻¹.", "The search can still miss a lower structure. In 91 settled defects of a random sample, twelve further random starting structures at each charge that they held lowered the least energy at some Fermi level by over 0.1 eV in 11, in r²SCAN's first supercell. The median of those falls was 0.4 eV (17% of the gap), and the largest 1.9 eV. Counting unstable charges too, 27 of 424 states fell by over 0.1 eV. This record's values include no such further random structures.", "To scale any error here, 0.1 eV is 15% of this crystal's gap in HSE06. The tests and other runs of ours that the methods' notes cite mostly used earlier builds of the programs."], "on r²SCAN": ["Aligned by the mean electrostatic potential, HSE06's valence-band top lies 0.49 eV below r²SCAN's, and its conduction-band bottom 0.11 eV above r²SCAN's, whose gap is 0.08 eV with the supercell's settings. Unless it is said below, a deep level stays put while those edges move, so its depth changes by that edge's shift.", "With r²SCAN, VASP also relaxed the states that are stable or nearly so in a larger supercell, of 140 atoms whose images lie 13.6 Å apart, and corrected them likewise. That changed their energies by +0.01 eV at 0, +0.15 eV at 0 with the hole trapped and −0.05 eV at −1. In that cell they and the perfect crystal were last relaxed with four k-points in place of one, which by itself changed their energies by up to 0.01 eV, except that a state with a trapped or a widely spread carrier kept one, and takes that change from a state without it. The results include those changes, while the structures and the relaxation that follows a capture are the first cell's. Any other charge takes the change of the nearest one that was repeated without a trapped carrier. Counting from the valence-band top, the first cell alone gave (0/−1) at 0.41 eV. A still larger cell might move (0/−1) by up to as much again, either way.", "At the level (0/−1) the hole is localised on a single N (one with 1 Ca and 3 In neighbours). Its energy is taken from the orbital that it empties, in the distorted cell with that orbital filled, since r²SCAN would spread it out, and moves with the valence-band top from r²SCAN to HSE06. It isn't known whether the defect can turn positive, since no starting structure put a second hole into the first one's distortion.", "At a charge of −1, it has 4 N at 2.29 to 2.32 Å, where In had 4 N at 2.16 Å. At a charge of 0 the defect has the localised hole. 36% of its orbital is on one N, with 24% in all on three more N and 6% on one Ca nearby. The first N's 3 bonds to In, of 2.12 Å, lengthen by 0.03 Å, and its bond to Ca, of 2.29 Å, lengthens by 0.05 Å.", "By these energies the crystal can't form from N₂ at 1000 K and 1 bar (−1.03 eV for N), so the growth that needs the least of that gas is taken, whether or not it is the best.", "The following capture's numbers are only for information, and aren't settled, since the carrier is loosely trapped, and in an earlier test in GaN such a one's emission came out 0.8 eV too low, or 23% of its gap. At a charge of 0 the defect can capture an electron from the conduction-band bottom, which frees 0.46 eV. The atoms then move, by 1.7 amu^½ Å in mass-weighted distance, and give 0.25 eV to phonons, so the emission peaks at 0.21 eV. Of that relaxation, 0.11 eV is the correction for the cell's size, mostly for the ions' polarisation beyond it. The motion and its forces are only those within the cell. By the forces that set off that motion, the phonons' mean energy is 43 meV, and so the Huang–Rhys factor is 5.9. That makes the band 0.25 eV wide at half its height in the cold, and 0.30 eV at 300 K. The two states' parabolas cross 0.04 eV up, which is the classical barrier to capture without light. Any error in HSE06's gap passes into these energies.", "With the Fermi level at the valence-band top, the formation energy is 4.33 eV at a charge of +1. By these runs that charge is never stable, and in a larger cell the defect may not keep it.", "At a charge of 0 the hole is no deeper than so loose a carrier can come out too deep, so it may not be localised at all. In GaN, two holes that spread as far over their neighbours as this one still came out about 0.2 eV too deep, or 6% of its gap, in the larger supercell.", "The chemical potentials rest on energies at 0 K in r²SCAN, by our DFT code, of the elements, the host and any competing phases, each relaxed within its symmetry and searched for lower magnetic states in small cells. Those phases were picked from lists of known and predicted crystals by earlier calculations and learned potentials' estimates, so one may have been missed. Unmeasured cells that seem to be only the host with a little of the guest weren't counted.", "The potentials depend on a compound of which our lists have no measured structure. If it isn't really so stable, the defect would usually cost less."], "on HSE06": ["Our DFT code then relaxed the perfect cell and four of the defect's structures in HSE06, on the same lattice. The perfect cell's atoms hardly moved. The valence-band top and the gap of 0.68 eV are HSE06's by our DFT code for the crystal's own cell, whose atoms were relaxed likewise, but on a k-mesh and with its symmetry kept. That hardly changed the gap.", "At each structure's end our DFT code searched for a lower electronic state, with the net spin free. The atoms were held in that search, so it can miss a state that is lower only once they have moved. At a charge of +1 the state that counts is that search's, with opposed moments and no net spin, and lies 0.04 eV below the state with two unpaired electrons from which the search began, which is part of its gain on relaxing.", "With r²SCAN, VASP also relaxed the states that are stable or nearly so in a larger supercell, of 140 atoms whose images lie 13.6 Å apart, and corrected them likewise. That changed their energies by +0.15 eV at 0 and −0.05 eV at −1. In that cell they and the perfect crystal were last relaxed with four k-points in place of one, which by itself changed their energies by up to 0.01 eV, except that a state with a trapped or a widely spread carrier kept one, and takes that change from a state without it. HSE06 wasn't run in that cell, and its energies at those charges are given the same changes. A still larger cell might move a level by up to as much again, either way. Any other charge takes the change of the nearest one that was repeated without a trapped carrier. Where its own hole is spread and not trapped, that state takes the change of the one without it.", "As the Fermi level rises through the gap, the defect's charge goes from 0 to −1. (0/−1) lies 0.09 eV above the valence-band top and 0.59 eV below the conduction-band bottom. No positive state was found to be stable in the gap (but no starting structure put a second hole into the first one's distortion).", "Counting from the valence-band top, the study from r²SCAN's energies, in the same gap, has (0/−1) at 0.21 eV. That study's energy at a charge of 0 isn't plain r²SCAN's, whose self-interaction tends to spread a carrier. The trapped hole's energy is taken from its orbital, as calculated in the same structure without that carrier.", "At a charge of −1, it has 4 N at 2.29 to 2.32 Å, where In had 4 N at 2.16 Å. At a charge of 0, with one unpaired electron and 61% of the atoms' spin on one N, it has 4 N at 2.29 to 2.37 Å, where In had 4 N at 2.16 Å.", "The defect's own relaxation in HSE06 gained 0.07 eV at +1, 0.03 eV at 0 and 0.00 eV at −1.", "The search can miss holes that are trapped on separate anions, and the hybrid was given a further start for them only where its notes say so, on one choice of atoms. So a state with several holes may lie lower than any here, by some tenths of an eV or more, which would move or add levels on the valence band's side."], "on DD-RSH-CAM": ["Our DFT code then relaxed the perfect cell and four of the defect's structures in DD-RSH-CAM, on the same lattice. The perfect cell's atoms hardly moved. The valence-band top and the gap of 0.68 eV are DD-RSH-CAM's by our DFT code for the crystal's own cell, whose atoms were relaxed likewise, but on a k-mesh and with its symmetry kept. That hardly changed the gap. DD-RSH-CAM's share of exact exchange falls from 100% at short range to 14% at long range, which is the inverse of the crystal's electronic permittivity, and is half way between at 0.4 Å.", "At each structure's end our DFT code searched for a lower electronic state, with the net spin free. The atoms were held in that search, so it can miss a state that is lower only once they have moved. For the states that count it found none more than 0.03 eV lower.", "With r²SCAN, VASP also relaxed the states that are stable or nearly so in a larger supercell, of 140 atoms whose images lie 13.6 Å apart, and corrected them likewise. That changed their energies by +0.15 eV at 0 and −0.05 eV at −1. In that cell they and the perfect crystal were last relaxed with four k-points in place of one, which by itself changed their energies by up to 0.01 eV, except that a state with a trapped or a widely spread carrier kept one, and takes that change from a state without it. DD-RSH-CAM wasn't run in that cell, and its energies at those charges are given the same changes. A still larger cell might move a level by up to as much again, either way. Any other charge takes the change of the nearest one that was repeated without a trapped carrier. Where its own hole is spread and not trapped, that state takes the change of the one without it.", "As the Fermi level rises through the gap, the defect's charge goes from 0 to −1. (0/−1) lies 0.36 eV above the valence-band top and 0.32 eV below the conduction-band bottom. No positive state was found to be stable in the gap (but no starting structure put a second hole into the first one's distortion).", "Counting from the valence-band top, the study from r²SCAN's energies, in HSE06's gap of 0.7 eV, has (0/−1) at 0.21 eV. That puts (0/−1) 0.46 eV below HSE06's conduction-band bottom. That study's energy at a charge of 0 isn't plain r²SCAN's, whose self-interaction tends to spread a carrier. The trapped hole's energy is taken from its orbital, as calculated in the same structure without that carrier.", "At a charge of −1, it has 4 N at 2.28 to 2.32 Å, where In had 4 N at 2.16 Å. At a charge of 0, with one unpaired electron and 69% of the atoms' spin on one N, it has 4 N at 2.28 to 2.38 Å, where In had 4 N at 2.16 Å.", "The defect's own relaxation in DD-RSH-CAM gained 0.04 eV at +1, 0.06 eV at 0 and 0.00 eV at −1.", "At a charge of 0 the defect can capture an electron from the conduction-band bottom, which frees 0.32 eV. The atoms then move, by 2.5 amu^½ Å in mass-weighted distance, and give 0.48 eV to phonons, which is more than that, so it gives off no light. Of that relaxation, 0.10 eV is the correction for the cell's size, mostly for the ions' polarisation beyond it. The motion and its forces are only those within the cell. By the forces that set off that motion, the phonons' mean energy is 42 meV, and so the Huang–Rhys factor is 12. The two states' parabolas cross 0.01 eV up, which is the classical barrier to capture without light. Any error in DD-RSH-CAM's gap passes into these energies. Stiff modes rule the phonons' mean energy, so the Huang–Rhys factor is a lower bound. This hybrid's light, as it's calculated here, wasn't checked against measurement. This capture's relaxation rests on one k-point in the first supercell, and has no usable check on more. ", "The search can miss holes that are trapped on separate anions, and the hybrid was given a further start for them only where its notes say so, on one choice of atoms. So a state with several holes may lie lower than any here, by some tenths of an eV or more, which would move or add levels on the valence band's side."]}, "run_times": ["HSE06 single point, with a search for lower states, in our DFT code (72 atoms): 283 s on 8 vCPUs (AMD EPYC).", "HSE06 relaxation, with a search for lower states, in our DFT code, 5 runs (72 atoms): 118 to 3,786 s each on 8 vCPUs (AMD EPYC).", "HSE06 band edges of the host in our DFT code (4 atoms): 7 s on 16 vCPUs (AMD EPYC).", "HSE06 relaxation of the host's own cell in our DFT code (4 atoms): 11 s on 8 vCPUs (AMD EPYC).", "DD-RSH-CAM single point, with a search for lower states, in our DFT code, 2 runs (72 atoms): 389 to 776 s each on 8 vCPUs (AMD EPYC, Intel Xeon).", "DD-RSH-CAM relaxation, with a search for lower states, in our DFT code, 5 runs (72 atoms): 257 to 1,764 s each on 8 vCPUs (AMD EPYC).", "DD-RSH-CAM band edges of the host in our DFT code, 2 runs (4 atoms): 10 to 19 s each on 16 vCPUs (AMD EPYC, Intel Xeon).", "DD-RSH-CAM relaxation of the host's own cell in our DFT code (4 atoms): 12 s on 8 vCPUs (AMD EPYC).", "HSE06 single point of a reference in our DFT code, 2 runs (1 atoms): 14 to 24 s each on 8 vCPUs (AMD EPYC).", "r²SCAN single point, with a search for lower states, in our DFT code, 3 runs (72 atoms): 39 to 96 s each on 8 vCPUs (AMD EPYC, Intel Xeon).", "r²SCAN single point of a reference in our DFT code, 2 runs (1 atoms): 3 to 5 s each on 8 vCPUs (AMD EPYC)."]}